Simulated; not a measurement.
{"formula": "Ba3Pt4As4", "space_group": "Immm", "property": "orbital make-up of the electronic states", "method": {"name": "r²SCAN, with Löwdin's projections of the states", "program": "our DFT code", "known_error": "In our tests on 61 crystals, our DFT code and VASP agreed within 0.05 eV on a centre and 1 point on a share nine times in ten, but another choice of orbitals often changes a share by 10 to 60% of itself, and typically moves a centre by 0.1 eV, or by 0.3 for an early metal's d and 0.7 for a metal's p."}, "notes": ["Our DFT code projects the states on free atoms' orbitals, made orthogonal by Löwdin's method, and our own script averages over energy, so counts and shares are approximate.", "A shell's centre is the mean energy of the middle 80% of its filled states, over all its element's atoms, and its marks are the means around their 10% and 90% points. Its count includes its share of the bonds, so a formally empty shell has one too.", "Energies are from the Fermi level, and states are counted down to −12 eV, or −17 for Ba 5p, As 4s and As 4p. A shell may have gaps between its marks, so its centre is a mean and needn't be a level. Weight in a distant band can pull a mark far out, and the centre too.", "Densities of states are of both spins, and are converged to about 5%, except beside narrow peaks and in dips. Those at the Fermi level are averaged over about 0.1 eV, so beside a steep edge they take in its tail.", "The rest of the states lies in shells that aren't named, such as most elements' outer s, or in no orbital, as between the atoms. Most metals' empty p shells aren't projected on, so their neighbours' counts and shares take in part of that weight.", "The empty d shell of Ba is projected on for the shares, and not for the counts.", "The d shell of Ba is wide enough to take in part of the neighbours' states, so its weight at the Fermi level can be too high.", "These states are calculated without spin–orbit coupling, which would split Ba 5p and Pt 5d."], "structure": {"cell": {"a": 4.503, "b": 4.713, "c": 24.794}, "sites": [["Ba", "2a", 0, 0, 0], ["Ba", "4j", 0.5, 0, 0.1483], ["Pt", "4i", 0, 0, 0.4441], ["Pt", "4j", 0.5, 0, 0.2941], ["As", "4i", 0, 0, 0.2487], ["As", "4j", 0.5, 0, 0.4007]], "relaxed_in": "r²SCAN", "starting_structure": "a calculated one from the Alexandria database"}, "values": {"filled_shells": {"Ba 5p": {"electrons_per_atom": 6.0, "centre_eV": -13.26, "lower_mark_eV": -13.7, "upper_mark_eV": -12.0}, "Pt 5d": {"electrons_per_atom": 9.1, "centre_eV": -3.17, "lower_mark_eV": -5.1, "upper_mark_eV": -1.3}, "As 4s": {"electrons_per_atom": 1.8, "centre_eV": -11.09, "lower_mark_eV": -13.2, "upper_mark_eV": -5.4}, "As 4p": {"electrons_per_atom": 3.9, "centre_eV": -3.34, "lower_mark_eV": -6.3, "upper_mark_eV": -0.6}}, "states_at_the_fermi_level_per_eV_per_atom": 0.36, "mean_states_per_eV_per_atom_in_ranges_from_the_fermi_level": {"−1.5 to 0 eV": 0.6, "−0.3 to 0 eV": 0.49, "0 to 0.3 eV": 0.3, "0 to 1.5 eV": 0.36}, "shares_at_the_fermi_level_percent": {"As 4p": 42, "Pt 5d": 34, "Ba 5d": 14, "As 4s": 3, "the rest": 7}, "states_at_the_fermi_level_per_eV_per_atom_of_its_element": {"Ba 5d": 0.19, "Pt 5d": 0.33, "As 4s": 0.03, "As 4p": 0.41}}, "ground_state": {"method": "r²SCAN", "program": "our DFT code", "energy_above_hull_meV_per_atom": 56, "magnetic_order": "none"}, "notes_on_the_results": {"notes": ["Within 1.5 eV of the Fermi level the density of states, per eV and atom and averaged over about 0.1 eV, is highest (0.73) at −0.90 eV. Within 1.5 eV of the Fermi level it is lowest (0.29) at +0.20 eV."]}, "run_times": {"this_property": ["Our DFT code, r²SCAN single point with density of states, 2 runs (11 atoms, 8×8×8 k-mesh, 15×15×15 k-mesh for the density of states): 77 to 83 s each on 16 vCPUs (AMD EPYC).", "Of these, the runs added for the analysis of the shells (methods run: r²SCAN) used 22 vCPU-minutes.", "Of these, the runs added for the analysis of the Fermi level (methods run: r²SCAN) used 21 vCPU-minutes.", "A calculation may also rest on runs that weren't added for it."]}}